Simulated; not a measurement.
{"formula": "SrS", "space_group": "Fm-3m", "property": "point defect", "of": {"defect": "P on S's site"}, "method": {"name": "r²SCAN+rVV10 supercell at one k-point, searched from several starting structures in PBEsol, corrected for its size, and set against HSE06's band edges", "program": "VASP 6.6.1, with our DFT code for the band edges and the permittivity, and pydefect 0.10.1 for the correction", "known_error": "Twenty-four acceptors' levels were 0.26 eV from measured ones on average, and mostly too deep; formation energies were 0.5 eV off for Schottky and Frenkel pairs, nearly all in halides, and a like calculation of neutral oxygen vacancies was 0.8 eV off."}, "notes": ["Charges from +3 to −1 were calculated, in a supercell of 54 atoms whose images lie 12.8 Å apart. There, at one mean-value k-point, away from Γ, VASP relaxed 18 defect structures with PBEsol, and then, with r²SCAN+rVV10, the best at each charge that the defect held. A relaxation stops, often at its first step in the second functional, once it is predicted to gain under 4 meV more in the first or 8 meV in the second, and that gain is counted. One that runs out of steps may have up to 50 meV left. The size correction (after Kumagai and Oba) uses a static permittivity of 10.2.", "The remaining notes are on the crystal's structure and ground state.", "The gap in r²SCAN+rVV10 is typically 20 to 30% too narrow, by our tests."], "values": {"host_band_gap_eV": 3.45, "stable_charges": [3, 1, 0, -1], "transition_levels": [{"charges": "+3/+1", "above_valence_band_eV": 0.35, "below_conduction_band_eV": 3.1}, {"charges": "+1/0", "above_valence_band_eV": 0.62, "below_conduction_band_eV": 2.82}, {"charges": "0/-1", "above_valence_band_eV": 1.62, "below_conduction_band_eV": 1.83}], "formation_energy_with_fermi_level_at_valence_band_top_eV": {"+3": -0.16, "+2": 0.41, "+1": 0.54, "0": 1.17, "-1": 2.78}, "formation_energy_with_fermi_level_in_mid_gap_eV": 1.06, "growth_for_these_energies": {"favours_the_defect": "most", "chemical_potentials_from_elements_at_0_K_eV": {"P": -0.57, "S": -3.03}, "in_equilibrium_with": ["solid SrP from the Materials Project"]}, "unpaired_electrons": {"+3": 0, "+1": 2, "0": 1, "-1": 0}, "capture_of_a_carrier": {"charge_before": 0, "captures": "electron", "zero_phonon_line_eV": 1.83, "relaxation_energy_eV": 0.48, "mean_phonon_energy_meV": 25, "huang_rhys_factor": 19.6, "classical_barrier_to_nonradiative_capture_eV": 0.94, "emission_peak_if_radiative_eV": 1.35, "emission_width_at_300_K_eV": 0.39}}, "structure": {"cell": {"a": 6.016}, "sites": [["Sr", "4a", 0, 0, 0], ["S", "4b", 0.5, 0.5, 0.5]], "relaxed_in": "r²SCAN+rVV10", "starting_structure": "a measured one from the Crystallography Open Database"}, "ground_state": {"method": "r²SCAN+rVV10", "program": "our DFT code", "energy_above_hull_meV_per_atom": 0, "magnetic_order": "none"}, "notes_on_the_results": {"notes": ["Aligned by the mean electrostatic potential, HSE06's valence-band top lies 0.40 eV below r²SCAN+rVV10's, and its conduction-band bottom 0.22 eV above r²SCAN+rVV10's, whose gap is 2.82 eV with the supercell's settings. Unless it is said below, a deep level stays put while those edges move, so its depth changes by that edge's shift.", "The level (+3/+1) takes more than one electron at once (negative U), and there the charge +2 lies 0.22 eV higher.", "At a charge of −1, it has 6 Sr at 2.97 Å, where S had 6 Sr at 3.01 Å. At a charge of 0, with one unpaired electron and 73% of the atoms' spin on one P, it has 6 Sr at 3.05 Å, where S had 6 Sr at 3.01 Å. At a charge of +1, with two unpaired electrons and 67% of the atoms' spin on one P, it has 6 Sr at 3.15 Å, where S had 6 Sr at 3.01 Å. At a charge of +3, it has 2 S at 2.17 Å and 3 Sr at 2.75 to 3.00 Å, where S had 6 Sr at 3.01 Å (of which 3 Sr are now 4.55 to 5.03 Å away), and lies 2.2 Å off the site, and one Sr atom has moved 0.8 Å away from the defect's site.", "At a charge of 0 the defect can capture an electron from the conduction-band bottom, which frees 1.83 eV. The atoms then move, by 2.2 amu^½ Å in mass-weighted distance, and give 0.48 eV to phonons, so the emission peaks at 1.35 eV. Of that relaxation, 0.22 eV is the correction for the cell's size, mostly for the ions' polarisation beyond it. The motion and its forces are only those within the cell. By the forces that set off that motion, the phonons' mean energy is 25 meV, and so the Huang–Rhys factor is 20. That makes the band 0.26 eV wide at half its height in the cold, and 0.39 eV at 300 K. The two states' parabolas cross 0.94 eV up, which is the classical barrier to capture without light. Any error in HSE06's gap passes into these energies. Stiff modes rule the phonons' mean energy, so the Huang–Rhys factor is a lower bound. In our tests in GaN, this method's emission peaks were 0.15 to 0.9 eV too low.", "With the Fermi level less than 0.05 eV above the valence-band top, or less than 0.66 eV below the conduction-band bottom, its energy is below zero, so it would form until it had pushed the Fermi level back.", "The size correction reaches 1.6 eV, so the energy at a charge of +3 is less sure. The level (+3/+1) lies inside r²SCAN's own valence band, and would leave the gap if it moved with that edge to HSE06's. Each charge's spin was chosen at a k-point that splits degenerate levels, and in PBEsol unless another came close there, so a higher one may be the true one. At a charge of +3 it has moved so far that it is really an interstitial beside a vacancy. Only the nearest neighbours are listed, so longer bonds may be left out. HSE06 often makes so wide a gap too narrow, by a few tenths of an eV or, in the widest, by over 2 eV, so levels may lie further from one edge or both than is given, and one just inside the true gap may be missed. The edges' error also passes into the formation energies of charged states, and of those with a shallow or localised carrier."]}, "run_times": {"this_property": ["Our DFT code, r²SCAN single point, 2 runs (2 atoms): 4 s (9×9×9 k-mesh) and 6 s (6×6×6 k-mesh) on 4 vCPUs (AMD EPYC).", "Our DFT code, r²SCAN single point with band energies, 3 runs (2 atoms): from 4 s (6×6×6 k-mesh, bands at 46 k-points) to 4 s (7×7×7 k-mesh, bands at 4 k-points) on 4 vCPUs (AMD EPYC), summing to 12 s.", "Our DFT code, HSE06 single point (2 atoms, 6×6×6 k-mesh): 4 s on 16 vCPUs (AMD EPYC).", "Our DFT code, r²SCAN DFPT Γ-point phonons, permittivity and Born charges with their ground state (2 atoms, 6×6×6 k-mesh, further k-points of its own for the field's response): 7 s on 4 vCPUs (AMD EPYC).", "pydefect, finite-size charge corrections, 22 runs: 2 to 3 s each on 4 vCPUs (AMD EPYC), summing to 57 s.", "Its runs, timed or not, include those on the perfect crystal, and any on an element, but not those behind its hull of competing phases."]}}